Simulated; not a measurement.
{"formula": "FeRuRh2Ir4", "space_group": "P4/mmm", "property": "magnetic moments under pressure", "method": {"name": "r²SCAN, from cells of slightly less and more volume with the shape and atoms relaxed, at 0 K", "program": "dft", "known_error": "In our tests of r²SCAN on three strongly magnetic metals, the net moment's fall with pressure was within 12% of the measured one in two of them, but three times too small in YFe₂, and in 29 crystals whose d ln m/d ln V was 1 or more, another meta-GGA found no magnetic order in half, and typically differed by a factor of two in the rest."}, "notes": ["The values leave out spin–orbit coupling.", "The remaining notes are on the crystal's structure and ground state.", "r²SCAN puts the magnetic metals Cr, Fe and Co too low in energy beside many of their compounds, so one that has been made can seem unstable, most of all where that element is among its competing phases.", "r²SCAN can give a metal moments that are too large, or that the real one lacks, and can choose the wrong order."], "values": {"log_moment_slope_with_log_volume": 0.99, "hydrostatic_bulk_modulus_GPa": 310}, "structure": {"cell": {"a": 3.798, "c": 7.634}, "sites": [["Fe", "1a", 0, 0, 0], ["Ru", "1c", 0.5, 0.5, 0], ["Rh", "1b", 0, 0, 0.5], ["Rh", "1d", 0.5, 0.5, 0.5], ["Ir", "4i", 0, 0.5, 0.2472]], "relaxed_in": "r²SCAN", "starting_structure": "a calculated one from the Alexandria database"}, "ground_state": {"method": "r²SCAN", "program": "dft", "energy_above_hull_meV_per_atom": 60, "magnetic_order": "antiferromagnetic"}, "notes_on_the_results": {"notes": ["With 2% less and more volume (steps of 0.02 in ln V), and the shape and atoms relaxed, in the same magnetic order, the pressure changes by +6.50 and −5.90 GPa, which is a bulk modulus of 310 GPa. Each 1% of volume changes a by 0.32% and c by 0.36%.", "The integral of the spin density's size, which is 0.49 μB per atom, changes by −2.08% when squeezed and by +1.90% when stretched, so d ln m/d ln V is 0.99."]}, "run_times": {"this_property": ["r²SCAN relaxation in a fixed cell, 6 runs (16 atoms, 400 k-points, spin-polarised): from 26 s (1 step) to 56 s (3 steps) on 16 vCPUs (AMD EPYC), summing to 4.5 min."]}}